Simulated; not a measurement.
{"formula": "KAg2PS4", "space_group": "I-42m", "property": "relaxed structure and ground state", "method": {"name": "RPBE", "program": "dft", "in_general": "The crystal is relaxed with density functional theory in a plane-wave PAW code, using RPBE, a GGA functional, with spin. DFT starts from a learned potential's guess (PET-MAD or PET-OMat) where that lies near the starting structure, and from the starting structure too where the guess goes far. A few collinear magnetic orders are tried wherever a moment survives, and the relaxation keeps the starting symmetry unless such an order lowers it. All this is at 0 K, for perfectly ordered crystals, without zero-point energy, spin–orbit coupling, a Hubbard U or long-range dispersion forces."}, "values": {"volume_Å3_per_atom": 25.04, "density_g_per_cm3": 3.43, "formation_energy_eV_per_atom": -0.45, "band_gap_eV": 1.33, "least_direct_gap_eV": 2.06, "magnetic_order": "none"}, "structure": {"cell": {"a": 6.709, "c": 8.902}, "sites": [["K", "2a", 0, 0, 0], ["Ag", "4d", 0, 0.5, 0.25], ["P", "2b", 0, 0, 0.5], ["S", "8i", 0.1802, 0.1802, 0.366]], "relaxed_in": "RPBE", "starting_structure": "a measured one from the Crystallography Open Database", "before_relaxation": {"space_group": "I-42m", "cell": {"a": 6.647, "c": 8.169}, "sites": [["K", "2a", 0, 0, 0], ["Ag", "4d", 0, 0.5, 0.25], ["P", "2b", 0, 0, 0.5], ["S", "8i", 0.1813, 0.1813, 0.3602]]}}, "measured": ["Measured at an unlisted temperature: a = 6.647 Å and c = 8.169 Å (Wu and Bensch, Journal of Solid State Chemistry, 2008; COD 1509658). The relaxed volume is 11.0% larger. In the measured cell, the relaxed fractional coordinates put every atom within 0.05 Å of its measured place."], "notes_on_the_results": {"notes": ["Relaxed KAg₂PS₄: space group I-42m, 8 atoms in the primitive cell, 25.04 Å³ per atom, 3.43 g/cm³", "Neighbours: K has 8 S (4 at 3.26 and 4 at 3.68 Å) [distorted KS₈ triangular dodecahedron]. Ag has 4 S at 2.67 Å [AgS₄, with angles of 99 and 134°]. P has 4 S at 2.08 Å. S has 1 P at 2.08 Å, 2 Ag at 2.67 Å and 2 K at 3.26 and 3.68 Å.", "Formation energy: −0.450 eV per atom, from bcc K (space group Im-3m), fcc Ag (space group Fm-3m), black P (space group Cmce; measured enthalpies start from red P or else from white P, which lies higher) and orthorhombic S₈ (space group Fddd).", "Magnetism: no moments survive from a start with parallel spins.", "Band gap (RPBE): 1.33 eV, indirect, from the zone-boundary point k = (0, 0, 1) to Γ. The least direct gap is 2.06 eV, at Γ. Here k is in the reciprocal axes of the conventional cell."]}, "run_times": {"this_calculation": ["RPBE single point, 2 runs (8 atoms): 7 s (75 k-points, spin-polarised) and 7 s (192 k-points) on 4 vCPUs.", "RPBE relaxation, 2 runs (8 atoms, 75 k-points): 20 s (2 steps) and 28 s (7 steps) on 4 vCPUs (Intel Xeon).", "RPBE single point with band energies, 2 runs (8 atoms, 75 k-points): 5 s (bands at 12 k-points) and 8 s (bands at 59 k-points) on 4 vCPUs (AMD EPYC).", "Together these used 5.0 vCPU-minutes."]}}